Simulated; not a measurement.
{"formula": "NbV2Si", "space_group": "Cmcm", "property": "Bader charges", "method": {"name": "r²SCAN, with Bader's analysis of the density", "program": "our DFT code", "known_error": "In our tests on over 100 crystals, our DFT code's and VASP's mean charges of an element differed by 0.01 e in the median, and by about 0.3 e at most, in perchlorates, where our DFT code's match a calculation with all the electrons."}, "notes": ["A Bader charge is not an oxidation state: in a salt it's usually smaller, and in an alloy it also counts how the atoms share the space.", "Our own script averages the atoms' charges, and gives any maximum of the density on a bond between two like atoms of a non-metal or metalloid to those atoms.", "Electrons between the atoms, as in an electride, count as an atom's unless the density has a maximum there."], "values": {"mean_charges_e": {"Nb": 0.58, "V": 0.52, "Si": -1.62}, "mean_basin_volumes_Å3": {"Nb": 16.5, "V": 12.3, "Si": 17.4}}, "structure": {"cell": {"a": 3.306, "b": 9.382, "c": 7.526}, "sites": [["Nb", "4c", 0, 0.0394, 0.25], ["V", "8f", 0, 0.3543, 0.0504], ["Si", "4c", 0, 0.7548, 0.25]], "relaxed_in": "r²SCAN", "starting_structure": "a calculated one from the Alexandria database"}, "ground_state": {"method": "r²SCAN", "program": "our DFT code", "energy_above_hull_meV_per_atom": 97, "magnetic_order": "none"}, "run_times": {"this_property": ["Our DFT code, r²SCAN single point with Bader charges (8 atoms, 800 k-points): 83 s on 4 vCPUs (Intel Xeon)."]}}